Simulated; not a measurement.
{"formula": "UBN", "space_group": "Cmcm", "property": "optical response and colour of a metal", "method": {"name": "r²SCAN", "program": "dft", "known_error": "In our tests on 21 metals, its reflectance near 633 nm missed the measured one by 4 percentage points in the median, but by 19 to 28 in copper, TiN and AuAl₂, and in an earlier test by 38 in VN."}, "notes": ["The spectrum is that of independent particles, without local fields or spin–orbit coupling. The free electrons' damping isn't calculated, but taken as 0.1 eV. The transitions between bands are smeared by 0.1 eV, and their lifetimes, which would smooth peaks and dips, are left out.", "A reflectance is a flat surface's at normal incidence, and the colour is that of its mirror reflection in daylight. They and ε are means over polarisations. The film is free-standing and has that mean ε, and the sunlight is AM1.5G. The sphere is far smaller than the wavelength, and a value for a range is a mean over photon energy.", "These are the figures of the magnetic order that is given, and can change much with that order. The plasma energy and colour can be far off if the moments are false. Correlation, which makes the electrons of a narrow f band heavier, is left out, so the real plasma energies are probably lower. Its magnetic order, with its orbitals, has less symmetry than the structure, and so adds to any difference between polarisations. Domains, or warmth, would average that part out. r²SCAN misplaces the f levels of uranium, so the transitions from or to them are unreliable.", "The remaining notes are on the crystal's structure and ground state.", "A partly filled 5f shell has several states in r²SCAN, and a calculation can end in one that is up to 0.1 eV per atom above the lowest, with another gap and another ranking of the magnetic orders. In our tests, r²SCAN's volumes for metals with moments on uranium ran from 4% too small to 7% too large. In our tests against measurement, r²SCAN bound U₂N₃ too strongly, by 0.12 to 0.15 eV per atom, though it had UN's formation energy right.", "DFT can miss strong correlation in the 5f bands of uranium, so the real states at the Fermi level may be quite different.", "r²SCAN can give a metal moments that are too large, or that the real one lacks, and can choose the wrong order."], "caution": "Some of these results are doubtful; see the notes after them.", "values": {"unscreened_plasma_energy_of_free_electrons_eV": null, "polarisation_of_plasmon_and_onset": "none, as they are those of the mean ε", "lowest_plasmon_eV": null, "interband_onset_eV": null, "reflectance_percent": {"450 nm": 46, "550 nm": 48, "633 nm": 48, "650 nm": 48}, "permittivity_at_633_nm": {"ε1": 5.0, "ε2": 20}, "interband_ε2": {"0.5 eV": 33, "0.75 eV": 33, "1 eV": 31, "1.25 eV": 26, "1.5 eV": 21, "2 eV": 19, "3 eV": 11, "5 eV": 6.8}, "colour_CIELAB": {"L*": 75, "a*": -1, "b*": 3, "C*": 3}, "sunlight_absorbed_by_an_opaque_piece_percent": 50, "daylight_through_a_10_nm_film_percent": 27, "width_of_hyperbolic_range_eV": null, "absorption_of_a_small_sphere_in_water_um2_per_um3": {"400 to 700 nm": 16, "700 to 1350 nm": 5.2}, "mean_interband_ε2_from_800_to_2500_nm": 29}, "structure": {"cell": {"a": 3.697, "b": 11.782, "c": 3.281}, "sites": [["U", "4c", 0, 0.1363, 0.25], ["B", "4c", 0, 0.4641, 0.25], ["N", "4c", 0, 0.3362, 0.25]], "relaxed_in": "r²SCAN", "starting_structure": "a measured one from the Crystallography Open Database"}, "ground_state": {"method": "r²SCAN", "program": "dft", "energy_above_hull_meV_per_atom": 0, "magnetic_order": "antiferromagnetic"}, "notes_on_the_results": {"notes": ["In this method it is a semimetal, whose few free carriers depend on how the Fermi level is smeared. Their plasma energy comes out about 1.3 eV (1.7 along a, 0.7 along b and 1.5 along c), which is too rough to count as a value, and the plasmon gets none either.", "Up to 8 eV, the mean ε₂ of the transitions between bands has a local peak of 10 at 4.3 eV. It is already over 1 at 0.3 eV, the lowest energy that is looked at, so no onset is given.", "At 633 nm, by axis, ε is 4.6 + 11i along a, 6.1 + 17i along b and 4.3 + 31i along c. Depending on the polarisation, it reflects 38% along a, 47% along b and 59% along c, a contrast of 21 points.", "Between 0.5 and 5 eV, a small sphere of it in water absorbs with its most prominent peak at 3.60 eV, where its cross-section for each volume is 32 μm² per μm³ and ε is 1.9 + 6.5i for the polarisation that absorbs most. By 5 eV that cross-section has risen further, to 46. The sphere's plasmon needs ε₁ near −3.5 and a small ε₂.", "From 2.04 eV to 2.99 eV, ε₁ is negative for one polarisation and positive for another, and that is the widest of several such stretches. But to count as hyperbolic it has to be larger in size than ε₂ in both, and no such range is 0.05 eV wide. Within that stretch it comes nearest at 2.32 eV, where ε is 6.8 + 11i along a, 5.0 + 16i along b and −7.0 + 18i along c.", "The order of its spins splits polarisations that the structure makes alike, so its contrast between polarisations and any hyperbolic range may owe something to that order, and aren't given as values.", "The remaining notes are on the crystal's structure and ground state.", "The ground state's moments on uranium are the spins alone, without the orbital moments that spin–orbit coupling brings. The real moments on uranium, and their order, may be quite different, and in many such metals they vanish.", "Spin–orbit coupling takes the ground state's density of states at the Fermi level from 0.28 to 0.35 per eV per atom."]}, "run_times": {"this_property": ["r²SCAN single point with independent-particle optics (12 atoms, 600 k-points, 95 empty bands, spin-polarised): 2.1 h on 16 vCPUs (AMD EPYC)."]}}